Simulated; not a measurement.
{"formula": "Ba2Ni2Rh", "space_group": "R-3m", "property": "a calculation that gave no result", "of": {"calculation": "the spins' linear response", "settings": {"transition": "Curie", "functional": "r2SCAN"}}, "method": {"name": "the spins' linear response, for the crystal as relaxed in r²SCAN+rVV10", "program": "dft"}, "caution": "The crystal's structure or ground state is in some doubt; see the notes after the results.", "structure": {"cell": {"a": 4.243, "c": 27.148}, "sites": [["Ba", "6c", 0, 0, 0.4233], ["Ni", "6c", 0, 0, 0.3218], ["Rh", "3a", 0, 0, 0]], "relaxed_in": "r²SCAN+rVV10", "starting_structure": "a calculated one from the Alexandria database"}, "ground_state": {"method": "r²SCAN+rVV10", "program": "dft", "energy_above_hull_meV_per_atom": 18, "magnetic_order": "ferromagnetic", "kind_of_order_is_decided_in_this_method": false}, "notes_on_the_results": {"notes": ["The calculation in r²SCAN gave no ordering temperature. The response couldn't be completed, as happens where a moment dies on the finer mesh or the state is unstable, so there are no values.", "The remaining notes are on the crystal's structure and ground state.", "The magnetic order is undecided, since no order with opposed spins was tried. DFT often gives a metal weak moments that the real one lacks, so this one's may not be real."]}, "run_times": {"this_calculation": ["r²SCAN single point (5 atoms, 100 k-points, spin-polarised, light settings): 6 s on 4 vCPUs (AMD EPYC).", "r²SCAN single point with exchange couplings, stopped by an error (5 atoms, 784 k-points, spin-polarised): 37 s on 16 vCPUs (AMD EPYC).", "Together these used 10 vCPU-minutes."]}}